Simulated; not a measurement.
{"title": "The resistivity that dilute Br adds to Ru", "method": "Plane-wave PAW DFT in our DFT code, at 570 eV with a Fermi–Dirac smearing of 0.1 eV. In a small cell of 72 sites, r²SCAN relaxed each defect from one or more shaken starts with no symmetry, and the lowest end was searched for lower electronic and magnetic states in each functional but LAK, which is run without spin, and only where r²SCAN finds no moment. A moment that gains under 0.01 eV is dropped. That form, and up to two within 0.2 eV of it, were then relaxed with their symmetry held in a large cell of 216 sites at the crystal's own lattice, which chose between them. The resistivity is that of a lone defect in the infinite metal, to all orders in the large cell's self-consistent potential (on 4×4×4 k-points), and is averaged over its equivalent sites and orientations. One at.% is one defect for each 100 of the crystal's atoms. PBEsol, RPBE and LAK take the same structure, scaled to their own volume of the crystal. It's the cold, dilute limit, with no phonons, clusters or Kondo effect, and with no spin–orbit coupling unless that is named.", "our tests": "In our r²SCAN tests on about ten symmetric defects in six good metals, a denser mesh or a smearing of 0.04 eV changed the resistivity by at most 2%, and a cell of half the size by at most 4% (or 5% for one very weak scatterer). On 28 impurities' places, about twice as many fresh starts of the same kinds found nothing lower by more than about 0.01 eV, but other kinds of start often did. The functionals' spread is no bound on the error. Where H, B, C, N, O, F, P, S, Cl or Ar stands for a host atom, it was also searched from farther off that site. That found a lower form or pair at about one site in five, as their records say. Other guests had that search only in a few roomy hosts. About 600 of the searched sites also had a wider search in VASP, which led to a still lower form or pair at about 4% of them, so some of the rest probably have one too.", "lab check": "This method passed its lab check on elemental metals. The main method differed from the measured residual resistivities of 67 solutes and vacancies, in 12 elemental metals, by 30% on average, where our limit for passing is 35%. The 6 vacancies were off by a factor of 1.6 on average (5 too high), and the 12 solutes in cobalt by a factor of 1.6 on average (11 too low). The worst was a magnetic solute, too low by a factor of 4.9 in r²SCAN, but within a quarter in three other functionals. The main method differed from 6 less certain values, among them Ru's only two, by a factor of 2.3 on average. We found no measurement for Rh, Ir or a compound.", "host": {"formula": "Ru", "structure": "hcp", "space group": "P6_3/mmc (194)", "a, b and c in r²SCAN, Å": [2.705, 2.705, 4.264]}, "defects": [{"defect": "Br on the Ru site", "the added resistivity in the dilute limit, in µΩ·cm per at.%, as a mean over directions": {"r²SCAN": 10.6, "PBEsol": 10.4, "RPBE": 10.5, "LAK": 10.9}, "the methods' range, as % of their mean": 5, "that resistivity along each axis, in r²SCAN": {"a": 11.4, "c": 8.92}, "that resistivity from the small cell, in r²SCAN": {"relaxed": 10.5, "with the host's atoms left on their sites": 9.62}, "the relaxed defect, in r²SCAN": {"nearest atoms' distances from it, Å (and those of their sites in the perfect crystal)": ["3 Ru at 2.56 (2.48)", "6 Ru at 2.79 (2.71)", "3 Ru at 2.87 (2.81)"], "largest move of a host atom, Å": 0.08, "distance from the site's middle, Å": 0.2, "swelling of the crystal at a fixed number of sites, Å³, from the stress": 5.7, "Bader charge, e": -0.29}, "search": {"starts": 1}}], "series": ["The resistivity of Br in place of an atom in conductors for wiring", "The resistivity of foreign atoms on the Ru site of Ru"], "structures, in r²SCAN": {"crystal": {"primitive vectors, Å": [[2.7045, 0.0, 0.0], [-1.3523, 2.3422, 0.0], [0.0, 0.0, 4.2635]], "atoms, Å": ["Ru 0 1.5615 1.0659", "Ru 1.3523 0.7807 3.1976"], "supercell, in primitive vectors": [[3, -3, 0], [-3, -6, 0], [0, 0, -4]]}, "Br on the Ru site": {"place in the crystal, Å": [0.0, 1.561, 1.066], "nearest atoms, from there": ["Br 0 0 0.204", "Ru 0 1.585 -2.188", "Ru 1.373 -0.793 -2.188", "Ru -1.373 -0.793 -2.188", "Ru 0 1.617 2.185", "Ru 1.4 -0.808 2.185", "Ru -1.4 -0.808 2.185", "Ru 2.778 0.005 -0.007", "Ru 1.393 2.404 -0.007", "Ru -1.393 2.404 -0.007", "Ru 1.385 -2.408 -0.007", "Ru -1.385 -2.408 -0.007", "Ru -2.778 0.005 -0.007", "Ru 2.694 1.556 -2.133", "Ru 0 -3.111 -2.133", "Ru -2.694 1.556 -2.133", "Ru 2.702 1.56 2.131", "Ru 0 -3.12 2.131", "Ru -2.702 1.56 2.131", "Ru 0 0 -4.254", "Ru 0 0 4.268"]}}, "run_times": ["r²SCAN relaxation of the perfect crystal in our DFT code (2 atoms): 9 s on 8 vCPUs (AMD EPYC).", "r²SCAN relaxations from several starts, without symmetry, in our DFT code (72 atoms): 659 s on 16 vCPUs (AMD EPYC 9R45).", "r²SCAN search for lower electronic states in our DFT code (72 atoms): 3,471 s on 16 vCPUs (Intel Xeon).", "PBEsol stresses of the perfect crystal, for its volume, in our DFT code (2 atoms): 14 s on 8 vCPUs (AMD EPYC).", "PBEsol search for lower electronic states in our DFT code (72 atoms): 894 s on 16 vCPUs (Intel Xeon).", "RPBE stresses of the perfect crystal, for its volume, in our DFT code (2 atoms): 15 s on 8 vCPUs (AMD EPYC).", "RPBE search for lower electronic states in our DFT code (72 atoms): 471 s on 16 vCPUs (AMD EPYC).", "r²SCAN relaxation in our DFT code (216 atoms): 372 s on 16 vCPUs (AMD EPYC).", "r²SCAN residual resistivity in our DFT code, in which at least one calculation stopped for want of memory: 748 s on 16 vCPUs (AMD EPYC).", "r²SCAN residual resistivity in our DFT code (216 atoms): 34 s on one H100.", "PBEsol residual resistivity in our DFT code (216 atoms): 1,241 s on 16 vCPUs (Intel Xeon 6975P-C).", "RPBE residual resistivity in our DFT code, in which at least one calculation stopped for want of memory: 847 s on 16 vCPUs (Intel Xeon).", "RPBE residual resistivity in our DFT code (216 atoms): 30 s on one H100.", "LAK stresses of the perfect crystal, for its volume, in our DFT code (2 atoms): 19 s on 8 vCPUs (AMD EPYC).", "LAK residual resistivity in our DFT code, in which at least one calculation stopped for want of memory: 142 s on 16 vCPUs (AMD EPYC 9R45).", "LAK residual resistivity in our DFT code (216 atoms): 38 s on one H100.", "r²SCAN residual resistivity in our DFT code, 2 runs (72 atoms): 196 to 273 s each on 16 vCPUs (Intel Xeon, Intel Xeon 6975P-C).", "r²SCAN single point on the perfect supercell in our DFT code, 2 runs (72 to 216 atoms): 18 to 61 s each on 16 vCPUs (AMD EPYC).", "PBEsol single point on the perfect supercell in our DFT code (216 atoms): 57 s on 16 vCPUs (AMD EPYC).", "RPBE single point on the perfect supercell in our DFT code (216 atoms): 56 s on 16 vCPUs (AMD EPYC).", "r²SCAN stresses of the perfect crystal, for its volume, in our DFT code (2 atoms): 17 s on 8 vCPUs (AMD EPYC)."]}